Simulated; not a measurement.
{"formula": "Cu2HgSiTeS3", "space_group": "Cm", "property": "point defect", "of": {"defect": "Hg vacancy"}, "method": {"name": "HSE06 supercell at one k-point, with the atoms held where r²SCAN left them after a search in PBEsol, and corrected for its size", "program": "VASP 6.6.1, with our DFT code for the band gap and the permittivities, our DFT code for the step to the valence-band top, and pydefect 0.10.1 for the correction", "known_error": "This sort of defect wasn't checked systematically, but donors' levels deeper than 0.1 eV were 0.3 eV from measured ones on average, and anion vacancies' 0.5 eV. Any check of this hybrid's levels against measurement, here or in the notes, used r²SCAN's step from the supercell's highest filled level to the valence-band top. None was repeated with the hybrid's own step, which is used here. That step is calculated in our DFT code, and is taken to be the same in VASP."}, "notes": ["Charges from +2 to −2 were calculated, in a supercell of 48 atoms whose images lie 10.3 Å apart. There, at one mean-value k-point, away from Γ, VASP relaxed 25 defect structures with PBEsol, and then, with r²SCAN, the best at each charge that the defect held. A relaxation stops, often at its first step in the second functional, once it is predicted to gain under 4 meV more in the first or 8 meV in the second, and that gain is counted. One that runs out of steps may have up to 50 meV left. The size correction (after Kumagai and Oba) uses a static permittivity of 12 to 21 by axis.", "The remaining notes are on the crystal's structure and ground state.", "r²SCAN puts Cu's and Ag's filled d levels too high, so such a compound's gap is typically 0.6 to 1.1 eV too narrow, and can close."], "caution": "Some of these results are doubtful; see the notes after them.", "values": {"host_band_gap_eV": 1.21, "stable_charges": [0, -1, -2], "further_charges_may_be_stable": true, "transition_levels": [{"charges": "0/-1", "above_valence_band_eV": null, "below_conduction_band_eV": null}, {"charges": "-1/-2", "above_valence_band_eV": null, "below_conduction_band_eV": null}]}, "structure": {"cell": {"a": 8.026, "b": 7.975, "c": 6.559, "beta": 125.86}, "sites": [["Cu", "4b", 0, 0.2242, 0], ["Hg", "2a", 0.4974, 0, 0.4831], ["Si", "2a", 0.9566, 0, 0.454], ["Te", "2a", 0.341, 0, 0.7563], ["S", "2a", 0.8876, 0, 0.7272], ["S", "4b", 0.348, 0.2834, 0.2122]], "relaxed_in": "r²SCAN", "starting_structure": "a calculated one from the Open Quantum Materials Database"}, "ground_state": {"method": "r²SCAN", "program": "our DFT code", "energy_above_hull_meV_per_atom": 91, "magnetic_order": "none"}, "notes_on_the_results": {"notes": ["VASP then ran HSE06 on four of the defect's structures and on the perfect cell, with the atoms held. Those are the states that were stable in r²SCAN or might become so, and the hybrid hasn't tested any other charge. The valence-band top is the perfect cell's highest level, moved by HSE06's own step from its k-point to the true top, and the gap of 1.2 eV is HSE06's by our DFT code. These values leave out spin–orbit coupling, which hardly changes the ground state's gap. The step from the perfect cell's highest filled level to the valence-band top is 0.20 eV, by two HSE06 runs in our DFT code on r²SCAN's structures: the perfect supercell at its one k-point, and the crystal's own cell on a k-mesh. Having only one k-point shifts that level, usually downwards through the exact exchange, and counting the step from it cancels that error.", "A carrier that is widely spread in r²SCAN isn't shown to be localised in the hybrid. In so small a cell its exchange with itself and the size correction then make its level too deep, so that isn't settled. In our tests such acceptors came out 0.15 to 0.35 eV deeper than measured.", "As the Fermi level rises through the gap, the defect's charge goes from 0 to −1, then −2. (0/−1) isn't settled: at a charge of 0, a further hole may well be held like the one before it, but this method can't show by how much. (−1/−2) isn't settled, and came out 0.43 eV above the valence-band top and 0.78 eV below the conduction-band bottom. It isn't known whether the defect can turn positive.", "Counting from the valence-band top, the study from r²SCAN's energies, in the same gap, has (0/−1) not settled; (−1/−2) not settled. Not all of that study's levels are settled.", "At a charge of −2, its 3 nearest S (at first 2.55 to 2.68 Å away) move about 0.05 Å inwards, and its nearest Te (at first 2.72 Å away) moves about 0.5 Å inwards. At a charge of −1, with one unpaired electron and 68% of the atoms' spin on two Te, three Cu and one S, its 3 nearest S (at first 2.55 to 2.68 Å away) move about 0.05 Å inwards, and its nearest Te (at first 2.72 Å away) moves about 0.5 Å inwards.", "At a charge of −1 the structure wasn't relaxed in the hybrid, and may spread the hole too far in so polar a crystal, so its level may be deeper.", "At a charge of +2 and 0 at least one starting structure didn't settle, or rearranged the whole cell, and is left out. At a charge of 0 or above, the vacancy's holes can bond the anions around it in many ways. So further starting structures brought those anions together, or moved one towards the empty site. The most promising new structures, if any, were also relaxed in r²SCAN, and count where it finds them clearly lower. A still lower one isn't ruled out.", "These further numbers aren't settled. By HSE06's own states, at +2, 0, −1 and −2, (0/−1) lies 0.02 eV inside the valence band. The energy of a hole in a wide orbital depends on the cell. At its one k-point, the perfect crystal's highest filled level lies 0.20 eV below the valence-band top, and the hole gains up to 0.13 eV by exchange with itself."]}, "run_times": {"this_property": ["Our DFT code, r²SCAN single point (8 atoms, 60 k-points): 6 s on 4 vCPUs (AMD EPYC 9R45).", "Our DFT code, HSE06 single point with band energies (8 atoms, 80 k-points, bands at 2 k-points): 82 s on 16 vCPUs (Intel Xeon).", "Our DFT code, r²SCAN single point with band energies (8 atoms, 5×5×5 k-mesh, bands at 4 k-points): 12 s on 4 vCPUs (Intel Xeon).", "Our DFT code, r²SCAN DFPT Γ-point phonons, permittivity and Born charges with their ground state (8 atoms, 245 k-points, further k-points of its own for the field's response): 90 s on 16 vCPUs (AMD EPYC).", "pydefect, finite-size charge corrections, 28 runs: 2 to 3 s each on 4 vCPUs, summing to 60 s.", "Our DFT code, HSE06 single point of the perfect supercell for the step to the valence-band top (48 atoms, 1 k-point): 25 s on 16 vCPUs (Intel Xeon).", "Our DFT code, HSE06 single point with band edges for the step to the valence-band top (8 atoms, 125 k-points): 32 s on 16 vCPUs (Intel Xeon).", "Its runs, timed or not, include those on the perfect crystal, and the semilocal search for the defect's structures."]}}